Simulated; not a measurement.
{"formula": "TlAlCl4", "space_group": "Pnma", "property": "orbital make-up of the electronic states", "method": {"name": "r²SCAN+rVV10, with Löwdin's projections of the states", "program": "our DFT code", "known_error": "In our tests on 61 crystals, our DFT code and VASP agreed within 0.05 eV on a centre and 1 point on a share nine times in ten, but another choice of orbitals often changes a share by 10 to 60% of itself, and typically moves a centre by 0.1 eV, or by 0.3 for an early metal's d and 0.7 for a metal's p."}, "notes": ["Our DFT code projects the states on free atoms' orbitals, made orthogonal by Löwdin's method, and our own script averages over energy, so counts and shares are approximate.", "A shell's centre is the mean energy of the middle 80% of its filled states, over all its element's atoms, and its marks are the means around their 10% and 90% points. Its count includes its share of the bonds, so a formally empty shell has one too.", "Energies are from the valence-band top, and states are counted down to −17 eV. A shell may have gaps between its marks, so its centre is a mean and needn't be a level. Weight in a distant band can pull a mark far out, and the centre too.", "The shares of the highest filled and the lowest empty state are means over any states that are degenerate with them. Those within 0.3 eV can differ, since a flatter band nearby can outweigh that state.", "The rest of the states lies in shells that aren't named, such as most elements' outer s, or in no orbital, as between the atoms.", "These states are calculated without spin–orbit coupling, which would split Tl 6p.", "The remaining notes are on the crystal's structure and ground state.", "Without spin–orbit coupling, the gap in r²SCAN+rVV10 of a halide of Tl or Pb is typically about 10% too narrow.", "With spin–orbit coupling a gap in r²SCAN+rVV10 is usually too narrow, so it needn't be nearer the real one than the gap without."], "values": {"filled_shells": {"Tl 6s": {"electrons_per_atom": 2.0, "centre_eV": -2.44, "lower_mark_eV": -4.0, "upper_mark_eV": -0.2}, "Tl 6p": {"electrons_per_atom": 0.6, "centre_eV": null, "lower_mark_eV": null, "upper_mark_eV": -1.1}, "Al 3p": {"electrons_per_atom": 1.5, "centre_eV": null, "lower_mark_eV": null, "upper_mark_eV": -2.0}, "Cl 3p": {"electrons_per_atom": 5.5, "centre_eV": -1.56, "lower_mark_eV": -3.5, "upper_mark_eV": -0.5}}, "shares_within_0.3_eV_of_the_valence_band_top_percent": {"Cl 3p": 75, "Tl 6s": 23, "Tl 6p": 1, "the rest": 1}, "shares_within_0.3_eV_of_the_conduction_band_bottom_percent": {"Tl 6p": 83, "Cl 3p": 4, "Al 3p": 1, "the rest": 11}, "shares_of_the_highest_filled_state_percent": {"Cl 3p": 70, "Tl 6s": 29, "the rest": 1}, "shares_of_the_lowest_empty_state_percent": {"Tl 6p": 86, "Cl 3p": 2, "Al 3p": 1, "the rest": 11}}, "structure": {"cell": {"a": 10.573, "b": 6.932, "c": 9.211}, "sites": [["Tl", "4c", 0.1912, 0.25, 0.2069], ["Al", "4c", 0.0665, 0.25, 0.6878], ["Cl", "4c", 0.2368, 0.25, 0.5617], ["Cl", "4c", 0.3998, 0.25, 0.9435], ["Cl", "8d", 0.0689, 0.0009, 0.826]], "relaxed_in": "r²SCAN+rVV10", "starting_structure": "a calculated one from the Materials Project"}, "ground_state": {"method": "r²SCAN+rVV10", "program": "our DFT code", "energy_above_hull_meV_per_atom": 0, "magnetic_order": "none"}, "notes_on_the_results": {"notes": ["Part of Tl 6p lies far down, among the s bands, which pull its lower mark down to −14.2 eV, and can pull its centre too, which comes out at −4.22 eV, so neither is given as a value.", "Part of Al 3p lies far down, among the s bands, which pull its lower mark down to −13.9 eV, and can pull its centre too, which comes out at −7.26 eV, so neither is given as a value."]}, "run_times": {"this_property": ["Our DFT code, r²SCAN+rVV10 single point with density of states (24 atoms, 36 k-points, 288-point k-mesh for the density of states): 50 s on 16 vCPUs (AMD EPYC)."]}}